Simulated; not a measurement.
{"material": "amorphous SiO₂/largely crystalline HfO₂ with an oxide layer of 50% Mg and 50% Sc", "family": "dipole layers between amorphous silica and largely crystalline hafnia", "design": {"dopant": "Sc", "codopant": "Mg", "share": 50}, "added_cations_1e14_per_cm2": {"Mg": 3.63, "Sc": 3.63}, "method": "Learned potentials made this structure. NEP89 quenched the two films, and PET-MAD relaxed them, and then, with every mass set to 25 u, melted the middle of the stack at 5000 K, held it at 3200 K for 4.5 ps, cooled it to 1400 K in 9 ps and then to 100 K, and relaxed it. r²SCAN at 500 eV (PAW, Γ point, dipole correction) then relaxed it for up to 12 steps, towards 0.12 eV/Å. Atoms tagged 0 stayed where the potentials put them, and those tagged 2 moved as one body. The undoped stacks' and crystalline oxides' values were calculated beforehand in the DFT code, with the same PAW files. A threshold shift is the vacuum step of a blank, which is the same stack with a layer of HfO₂, less this stack's.", "check_against_measurements": "This method missed its check: for six elements, differences between mean shifts were 0.32 V off, where 0.25 was allowed and predicting no change gives 0.44. That supports a large change's direction, and not its size. The other quantities are unchecked. Measured with Sc alone, in other stacks: −0.05 V for a whole film of its oxide, with fixed charge taken out (Adachi et al., ECS Transactions 11(4), 157, 2007).", "limits": "There is no silicon channel, gate metal or fixed charge, and the layer was put at the interface by hand. The potentials have no explicit long-range electrostatics. PET-MAD's energies favour large dipoles more than r²SCAN's do, so it probably exaggerates differences between layers. The slab's free faces can set its gap. The melt's height is fixed by an assumed volume for each oxide, which the added thickness mostly repeats.", "note": "This is one small glass. Its step scatters from glass to glass by 0.6 to 1.2 V, depending on the layer, so only the mean of many is a prediction. A state's shares are as the DFT code divides it among the atoms, and another division would give other shares.", "zero_of_the_shifts": "The blank only adds HfO₂ to HfO₂, which should shift nothing, yet its vacuum step lies 0.26 ± 0.05 V from that of the stack with no layer, for an unknown cause. So the zero of these shifts is unsure by about that much, and those from the blank were mostly more negative than the measured ones.", "threshold_shift_of_all_cells_V": {"mean": -0.277, "standard_error": 0.072, "cells": 128, "mean_from_the_stack_with_no_layer": -0.012}, "r2SCAN": {"vacuum_step_hafnia_less_silica_eV": -1.508, "slab_gap_eV": 3.976, "highest_filled_state_shares": {"O": 0.94, "Si": 0.03, "Hf": 0.01, "Sc": 0.0, "Mg": 0.01}, "lowest_empty_state_shares": {"O": 0.39, "Si": 0.0, "Hf": 0.61, "Sc": 0.0, "Mg": 0.0}, "threshold_shift_V": -0.137, "largest_force_left_eV_per_angstrom": 0.059, "dopants": {"Mg": {"effective_coordination_number": 4.31, "oxygen_bond_angstrom": 1.999, "share_of_its_oxygens_on_Si": 0.57, "share_of_its_oxygens_on_Hf": 0.43}, "Sc": {"effective_coordination_number": 4.85, "oxygen_bond_angstrom": 2.056, "share_of_its_oxygens_on_Si": 0.24, "share_of_its_oxygens_on_Hf": 0.82}}, "Si_O_Si_bridges": 42, "oxygens_on_one_Si": 12, "O_O_bonds": 0}, "structure_from_the_learned_potentials": {"cell_angstrom": [10.5, 10.5, 29.0], "elements": "O O O O O O Si Si Si O O O Si O Si Si Si Si O O O O O Si O O O Si O O Si O O O Si O O O Si O O Si O O O O O Si Si O Si O O O O O Si O O Si O Si O Si Si Si O O Si O O O O Hf Hf O Hf Hf O O Hf O O O Hf O O O O O O O Hf O Hf O O O O O Hf Hf O O O Hf Hf Hf O Hf O Hf O O O Hf O Hf O O O O O Hf O O O O O Hf O O Hf O Hf O O O Hf O O Hf Hf O O O Sc O Sc O Mg O Mg O O O Mg O O Mg Sc Sc", "tags": "110011000000110100011000011101011011011011000001000010111000010101010111122221121222212121222121212221222112111121121212212111122212111111112212111111111111111111", "positions_angstrom": [[9.915, 1.903, 13.635], [2.752, 7.212, 10.882], [2.245, 6.961, 6.244], [9.739, 0.756, 5.457], [0.765, 2.852, 11.43], [7.448, 10.128, 10.068], [4.377, 3.445, 7.025], [8.325, 4.834, 6.805], [2.793, 5.748, 7.172], [3.972, 4.904, 6.393], [1.731, 2.239, 9.095], [9.006, 8.667, 5.785], [9.097, 2.162, 15.025], [0.832, 8.15, 12.608], [6.05, 4.673, 9.033], [8.13, 10.338, 11.534], [5.438, 9.182, 6.861], [8.047, 7.608, 6.582], [8.058, 1.578, 7.228], [7.748, 7.741, 14.452], [5.002, 0.074, 10.741], [2.16, 9.079, 7.994], [0.265, 2.458, 7.034], [9.608, 6.411, 8.816], [4.755, 3.789, 8.585], [7.182, 4.258, 10.12], [5.295, 2.801, 15.058], [1.757, 8.502, 11.385], [3.973, 8.956, 6.186], [8.906, 3.628, 11.903], [6.451, 1.424, 7.106], [2.738, 9.779, 11.741], [3.162, 1.979, 11.348], [10.213, 9.863, 7.664], [9.87, 2.35, 12.044], [2.704, 4.52, 10.4], [1.187, 9.284, 5.587], [5.141, 5.756, 10.006], [0.569, 3.432, 19.572], [9.506, 5.06, 7.918], [9.297, 5.897, 10.325], [2.98, 0.733, 12.389], [5.422, 9.258, 8.504], [1.712, 4.614, 7.644], [3.032, 2.526, 6.911], [6.487, 8.022, 6.455], [5.645, 2.652, 6.393], [3.475, 5.996, 10.032], [9.346, 2.083, 6.368], [3.34, 6.514, 8.484], [2.411, 8.58, 6.458], [6.914, 4.845, 7.652], [7.848, 1.144, 15.362], [8.411, 7.38, 8.191], [0.814, 9.216, 10.189], [8.539, 8.913, 12.09], [2.136, 2.964, 10.547], [0.404, 7.352, 8.588], [8.251, 6.157, 5.868], [1.647, 2.975, 7.666], [6.047, 0.08, 6.302], [5.414, 10.048, 12.209], [5.942, 1.275, 8.638], [8.255, 4.92, 11.16], [10.173, 9.781, 6.043], [5.966, 10.41, 9.481], [8.738, 3.546, 5.884], [8.53, 3.65, 15.044], [0.667, 8.96, 8.608], [7.7, 5.793, 12.389], [4.444, 0.424, 13.244], [5.832, 1.516, 19.938], [5.755, 2.545, 17.714], [2.169, 4.409, 22.01], [9.166, 4.403, 22.017], [0.417, 0.268, 21.719], [0.422, 6.992, 23.112], [7.552, 8.159, 19.394], [5.689, 9.178, 19.622], [7.42, 5.518, 21.732], [9.002, 10.42, 16.893], [7.42, 0.269, 21.726], [5.672, 5.849, 23.543], [0.402, 2.989, 21.528], [3.918, 1.74, 23.112], [4.28, 6.432, 18.572], [2.167, 0.6, 23.529], [9.24, 1.009, 11.38], [5.666, 3.037, 23.496], [9.193, 6.808, 19.881], [2.177, 8.292, 23.475], [3.936, 8.242, 21.523], [0.414, 1.741, 23.111], [6.78, 5.535, 15.547], [3.927, 6.994, 23.111], [3.419, 3.656, 17.668], [9.173, 8.29, 23.489], [4.974, 7.961, 15.647], [2.173, 5.853, 23.535], [2.161, 3.039, 23.478], [5.673, 9.654, 22.007], [0.271, 8.205, 19.356], [9.169, 0.594, 23.537], [3.922, 0.269, 21.717], [5.677, 8.291, 23.487], [7.348, 2.853, 19.371], [5.921, 0.399, 18.247], [5.672, 4.404, 22.019], [3.3, 9.137, 17.75], [6.772, 7.418, 16.09], [10.214, 7.174, 17.558], [9.189, 5.518, 18.357], [5.664, 0.594, 23.534], [0.492, 4.526, 18.27], [1.981, 9.56, 19.886], [7.416, 1.74, 23.119], [7.884, 1.124, 18.302], [9.168, 9.654, 22.01], [5.158, 0.335, 16.231], [9.175, 5.847, 23.541], [3.926, 2.99, 21.53], [1.946, 8.964, 15.1], [3.924, 5.516, 21.727], [1.88, 0.425, 18.322], [7.338, 9.257, 17.442], [7.898, 4.062, 17.829], [9.356, 3.866, 19.899], [9.16, 3.038, 23.494], [7.414, 2.987, 21.534], [2.171, 9.658, 22.003], [9.059, 9.388, 19.832], [0.419, 5.515, 21.726], [3.672, 8.004, 19.388], [0.799, 1.925, 19.021], [4.229, 2.945, 19.407], [3.778, 1.112, 18.58], [2.409, 0.793, 16.323], [7.464, 6.746, 17.975], [3.719, 9.389, 15.876], [2.154, 3.972, 19.96], [0.416, 8.24, 21.526], [7.425, 6.994, 23.118], [0.733, 7.415, 15.793], [7.426, 8.239, 21.528], [9.844, 9.428, 15.301], [2.132, 6.235, 16.324], [4.035, 2.206, 16.434], [5.778, 4.142, 19.906], [0.949, 0.282, 14.939], [1.95, 1.107, 13.526], [7.073, 7.606, 12.603], [5.46, 8.513, 12.422], [6.079, 1.116, 14.455], [6.865, 0.351, 12.566], [10.146, 1.548, 16.135], [10.078, 6.495, 14.58], [8.391, 5.524, 14.263], [0.236, 9.772, 17.837], [1.888, 7.002, 19.369], [9.63, 8.223, 13.544], [6.735, 3.707, 16.156], [2.512, 5.437, 18.038]]}, "structure_after_r2SCAN": {"cell_angstrom": [10.5, 10.5, 29.0], "elements": "O O O O O O Si Si Si O O O Si O Si Si Si Si O O O O O Si O O O Si O O Si O O O Si O O O Si O O Si O O O O O Si Si O Si O O O O O Si O O Si O Si O Si Si Si O O Si O O O O Hf Hf O Hf Hf O O Hf O O O Hf O O O O O O O Hf O Hf O O O O O Hf Hf O O O Hf Hf Hf O Hf O Hf O O O Hf O Hf O O O O O Hf O O O O O Hf O O Hf O Hf O O O Hf O O Hf Hf O O O Sc O Sc O Mg O Mg O O O Mg O O Mg Sc Sc", "tags": "110011000000110100011000011101011011011011000001000010111000010101010111122221121222212121222121212221222112111121121212212111122212111111112212111111111111111111", "positions_angstrom": [[10.072, 1.868, 13.487], [2.829, 7.245, 10.885], [2.245, 6.961, 6.244], [9.739, 0.756, 5.457], [0.888, 2.902, 11.399], [7.527, 10.126, 9.984], [4.377, 3.445, 7.025], [8.325, 4.834, 6.805], [2.793, 5.748, 7.172], [3.972, 4.904, 6.393], [1.731, 2.239, 9.095], [9.006, 8.667, 5.785], [9.441, 2.225, 14.933], [1.029, 8.247, 12.678], [6.05, 4.673, 9.033], [8.28, 10.354, 11.412], [5.438, 9.182, 6.861], [8.047, 7.608, 6.582], [8.058, 1.578, 7.228], [8.023, 7.865, 14.355], [5.125, 0.076, 10.761], [2.16, 9.079, 7.994], [0.265, 2.458, 7.034], [9.608, 6.411, 8.816], [4.755, 3.789, 8.585], [7.184, 4.259, 10.122], [5.742, 2.913, 14.907], [1.87, 8.554, 11.374], [3.973, 8.956, 6.186], [8.991, 3.606, 11.808], [6.451, 1.424, 7.106], [2.851, 9.845, 11.652], [3.329, 2.025, 11.234], [10.213, 9.863, 7.664], [9.987, 2.353, 11.93], [2.762, 4.554, 10.377], [1.187, 9.284, 5.587], [5.178, 5.785, 9.977], [1.122, 3.606, 19.368], [9.506, 5.06, 7.918], [9.319, 5.9, 10.32], [3.159, 0.788, 12.29], [5.422, 9.258, 8.504], [1.712, 4.614, 7.644], [3.032, 2.526, 6.911], [6.487, 8.022, 6.455], [5.645, 2.652, 6.393], [3.518, 6.023, 10.026], [9.346, 2.083, 6.368], [3.34, 6.514, 8.484], [2.411, 8.58, 6.458], [6.914, 4.845, 7.652], [8.22, 1.214, 15.337], [8.411, 7.38, 8.191], [0.856, 9.202, 10.197], [8.719, 8.941, 11.975], [2.238, 2.99, 10.504], [0.404, 7.352, 8.588], [8.251, 6.157, 5.868], [1.647, 2.975, 7.666], [6.047, 0.08, 6.302], [5.589, 10.082, 12.216], [5.942, 1.275, 8.638], [8.289, 4.902, 11.136], [10.173, 9.781, 6.043], [6.019, 10.402, 9.458], [8.738, 3.546, 5.884], [8.913, 3.727, 14.931], [0.667, 8.96, 8.608], [7.79, 5.78, 12.381], [4.597, 0.458, 13.217], [6.326, 1.688, 19.79], [6.246, 2.677, 17.573], [2.721, 4.564, 21.834], [9.718, 4.558, 21.84], [0.969, 0.423, 21.542], [0.974, 7.148, 22.936], [8.087, 8.293, 19.238], [6.216, 9.34, 19.5], [7.972, 5.673, 21.555], [9.455, 10.531, 16.852], [7.972, 0.424, 21.549], [6.224, 6.004, 23.366], [0.954, 3.144, 21.351], [4.47, 1.895, 22.935], [4.846, 6.654, 18.298], [2.719, 0.755, 23.352], [9.371, 1.034, 11.208], [6.218, 3.192, 23.32], [9.758, 6.952, 19.694], [2.729, 8.448, 23.298], [4.488, 8.397, 21.347], [0.965, 1.896, 22.934], [7.124, 5.648, 15.467], [4.479, 7.15, 22.935], [3.969, 3.865, 17.479], [9.725, 8.445, 23.312], [5.348, 8.069, 15.547], [2.725, 6.008, 23.358], [2.713, 3.194, 23.301], [6.224, 9.81, 21.831], [0.83, 8.331, 19.16], [9.721, 0.75, 23.36], [4.474, 0.424, 21.54], [6.229, 8.446, 23.31], [7.863, 2.999, 19.214], [6.381, 0.544, 18.108], [6.224, 4.559, 21.843], [3.834, 9.335, 17.594], [7.13, 7.516, 16.02], [10.78, 7.323, 17.375], [9.73, 5.66, 18.162], [6.216, 0.749, 23.358], [1.047, 4.686, 18.066], [2.52, 9.704, 19.719], [7.968, 1.896, 22.942], [8.361, 1.251, 18.199], [9.72, 9.809, 21.833], [5.604, 0.472, 16.095], [9.727, 6.002, 23.364], [4.478, 3.145, 21.354], [2.374, 9.11, 14.978], [4.476, 5.672, 21.55], [2.398, 0.571, 18.17], [7.77, 9.38, 17.318], [8.42, 4.193, 17.675], [9.926, 4.042, 19.719], [9.712, 3.193, 23.318], [7.966, 3.143, 21.357], [2.722, 9.814, 21.827], [9.595, 9.532, 19.613], [0.971, 5.67, 21.549], [4.22, 8.174, 19.201], [1.331, 2.088, 18.846], [4.751, 3.135, 19.236], [4.274, 1.312, 18.413], [2.863, 0.954, 16.168], [8.005, 6.874, 17.829], [4.167, 9.549, 15.686], [2.696, 4.137, 19.777], [0.968, 8.395, 21.35], [7.977, 7.15, 22.942], [1.157, 7.511, 15.52], [7.978, 8.394, 21.352], [10.22, 9.509, 15.228], [2.581, 6.357, 16.052], [4.471, 2.352, 16.278], [6.312, 4.32, 19.729], [1.331, 0.361, 14.887], [2.134, 1.234, 13.398], [7.256, 7.63, 12.56], [5.641, 8.555, 12.47], [6.495, 1.209, 14.374], [7.057, 0.381, 12.501], [10.544, 1.665, 16.012], [10.326, 6.56, 14.525], [8.691, 5.586, 14.168], [0.775, 9.927, 17.664], [2.454, 7.148, 19.18], [9.794, 8.381, 13.526], [7.152, 3.821, 16.055], [3.044, 5.639, 17.778]]}, "run_times": ["melt and quench of 2 cells with the learned potential PET-MAD, 64 runs (162 atoms): 2,001 to 4,975 s each on 4 vCPUs (AMD EPYC, Intel Xeon).", "r²SCAN relaxation, 128 runs (162 atoms): 108 to 693 s each on 16 vCPUs (AMD EPYC, Intel Xeon).", "HSE06 single point, 4 runs (162 atoms): 415 to 692 s each on 16 vCPUs (AMD EPYC)."]}